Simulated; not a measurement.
{"formula": "Ga3AlN4", "space_group": "Cm", "property": "point defect", "of": {"defect": "interstitial H"}, "method": {"name": "r²SCAN supercell at one k-point, searched from several starting structures in PBEsol, corrected for its size, and set against HSE06's band edges", "program": "VASP 6.6.1, with our DFT code for the band edges and the permittivity, and pydefect 0.10.1 for the correction", "known_error": "Hydrogen's levels were 0.07 eV from measured ones on average in eight semiconductors, though in wide gaps it came out deep where a shallow state is also seen; formation energies were 0.5 eV off for Schottky and Frenkel pairs, nearly all in halides, and a like calculation of neutral oxygen vacancies was 0.8 eV off."}, "notes": ["Charges from +1 to −1 were calculated, in a supercell of 72 atoms whose images lie 9.5 Å apart. There, at one mean-value k-point, away from Γ, VASP relaxed eleven defect structures with PBEsol, and then, with r²SCAN, the best at each charge that the defect held. A relaxation stops, often at its first step in the second functional, once it is predicted to gain under 4 meV more in the first or 8 meV in the second, and that gain is counted. One that runs out of steps may have up to 50 meV left. The size correction (after Kumagai and Oba) uses a static permittivity of 9.0 to 10.1 by axis.", "H₂ is taken as no richer than at 1000 K and 1 bar, and all else is at 0 K.", "Only its likeliest places were calculated, so a lower one may have been missed. Only the nearest neighbours are listed, so longer bonds may be left out. HSE06 often makes so wide a gap too narrow, by a few tenths of an eV or, in the widest, by over 2 eV, so levels may lie further from one edge or both than is given, and one just inside the true gap may be missed. The edges' error also passes into the formation energies of charged states, and of those with a shallow or localised carrier.", "The remaining notes are on the crystal's structure and ground state.", "The gap in r²SCAN is typically 20 to 30% too narrow, by our tests."], "caution": "Some of these results are doubtful; see the notes after them.", "values": {"host_band_gap_eV": 3.73, "stable_charges": [1, -1], "transition_levels": [{"charges": "+1/-1", "above_valence_band_eV": 2.78, "below_conduction_band_eV": 0.95}], "formation_energy_with_fermi_level_at_valence_band_top_eV": {"+1": 0.17, "0": 3.61, "-1": 5.72}, "formation_energy_with_fermi_level_in_mid_gap_eV": 2.03, "growth_for_these_energies": {"favours_the_defect": "most", "chemical_potentials_from_elements_at_0_K_eV": {"H": -0.71}, "in_equilibrium_with": ["H₂ gas at 1000 K and 1 bar"]}}, "structure": {"cell": {"a": 11.647, "b": 3.164, "c": 5.477, "beta": 118.05}, "sites": [["Ga", "2a", 0, 0, 0], ["Ga", "2a", 0.2487, 0, 0.5817], ["Ga", "2a", 0.498, 0, 0.4964], ["Al", "2a", 0.7482, 0, 0.0808], ["N", "2a", 0.1908, 0, 0.1837], ["N", "2a", 0.4379, 0, 0.7712], ["N", "2a", 0.6879, 0, 0.6937], ["N", "2a", 0.9332, 0, 0.2651]], "relaxed_in": "r²SCAN", "starting_structure": "an ordered model of a disordered alloy, made by putting other elements into a structure from the Materials Project or the Crystallography Open Database and relaxing it with the learned potential PET-OMat"}, "ground_state": {"method": "r²SCAN", "program": "our DFT code", "energy_above_hull_meV_per_atom": 4, "magnetic_order": "none"}, "notes_on_the_results": {"notes": ["Aligned by the mean electrostatic potential, HSE06's valence-band top lies 0.59 eV below r²SCAN's, and its conduction-band bottom 0.26 eV above r²SCAN's, whose gap is 2.89 eV with the supercell's settings. Unless it is said below, a deep level stays put while those edges move, so its depth changes by that edge's shift.", "The level (+1/−1) takes more than one electron at once (negative U), and there the charge 0 lies 0.67 eV higher.", "At a charge of +1, it has 1 N at 1.04 Å. At a charge of −1, it has 1 Al at 1.74 Å and 2 Ga at 1.84 Å.", "Another form of this crystal is 1 meV per atom lower, so this one may be unstable to a distortion that this supercell can't hold."]}, "run_times": {"this_property": ["Our DFT code, r²SCAN single point (8 atoms, 120 k-points): 7 s on 4 vCPUs (AMD EPYC).", "Our DFT code, HSE06 single point (8 atoms, 135 k-points): 28 s on 16 vCPUs (AMD EPYC).", "Our DFT code, r²SCAN single point with band energies (8 atoms, 243 k-points, bands at 4 k-points): 7 s on 4 vCPUs (AMD EPYC).", "Our DFT code, r²SCAN DFPT Γ-point phonons, permittivity and Born charges with their ground state (8 atoms, 200 k-points, further k-points of its own for the field's response): 19 s on 16 vCPUs (AMD EPYC).", "pydefect, finite-size charge corrections, 11 runs: 2 to 4 s each on 4 vCPUs, summing to 29 s.", "Its runs, timed or not, include those on the perfect crystal, and any on an element, but not those behind its hull of competing phases."]}}